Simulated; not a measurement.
{"material": "amorphous SiO₂/largely crystalline HfO₂ with an oxide layer of 75% Lu and 25% Gd", "family": "dipole layers between amorphous silica and largely crystalline hafnia", "design": {"dopant": "Lu", "codopant": "Gd", "share": 25}, "added_cations_1e14_per_cm2": {"Gd": 1.81, "Lu": 5.44}, "method": "Learned potentials made this structure. NEP89 quenched the two films, and PET-MAD relaxed them, and then, with every mass set to 25 u, melted the middle of the stack at 5000 K, held it at 3200 K for 4.5 ps, cooled it to 1400 K in 9 ps and then to 100 K, and relaxed it. r²SCAN in VASP at 420 eV (PAW, Γ point, dipole correction) then relaxed it for up to 12 steps, towards 0.12 eV/Å. Atoms tagged 0 stayed where the potentials put them, and those tagged 2 moved as one body. A threshold shift is the vacuum step of a blank, which is the same stack with a layer of HfO₂, less this stack's. The learned potential is poor for open 4f shells, so it melted Y in place of Gd, and only the DFT relaxation tells the two apart. There Gd is trivalent, with its 4f electrons held in the core, so their levels are left out of the gap. Our DFT code has no PAW file of Eu, Gd or Yb with 4f in the core, so VASP calculated these cells. The undoped ones are our DFT code's.", "check_against_measurements": "This method missed its check: for six elements, differences between mean shifts were 0.32 V off, where 0.25 was allowed and predicting no change gives 0.44. That supports a large change's direction, and not its size. The other quantities are unchecked. Measured with Gd alone, in other stacks: about −0.35 V from a cap of unknown dose, though +0.11 V without the gate's silicon overlayer (Caraveo-Frescas et al., Applied Physics Letters, 2012). No measured shift was compared for Lu.", "limits": "There is no silicon channel, gate metal or fixed charge, and the layer was put at the interface by hand. The potentials have no explicit long-range electrostatics. PET-MAD's energies favour large dipoles more than r²SCAN's do, so it probably exaggerates differences between layers. The slab's free faces can set its gap. The melt's height is fixed by an assumed volume for each oxide, which the added thickness mostly repeats.", "note": "This is one small glass. Its step scatters from glass to glass by 0.6 to 1.2 V, depending on the layer, so only the mean of many is a prediction. A state's shares are of its weight inside VASP's PAW spheres, and another division would give other shares.", "zero_of_the_shifts": "The blank only adds HfO₂ to HfO₂, which should shift nothing, yet its vacuum step lies 0.26 ± 0.05 V from that of the stack with no layer, for an unknown cause. So the zero of these shifts is unsure by about that much, and those from the blank were mostly more negative than the measured ones.", "threshold_shift_of_all_cells_V": {"mean": -0.373, "standard_error": 0.072, "cells": 128, "mean_from_the_stack_with_no_layer": -0.108}, "r2SCAN": {"vacuum_step_hafnia_less_silica_eV": -1.226, "slab_gap_eV": 4.268, "highest_filled_state_shares": {"O": 0.9, "Si": 0.0, "Hf": 0.06, "Lu": 0.03, "Gd": 0.01}, "lowest_empty_state_shares": {"O": 0.14, "Si": 0.0, "Hf": 0.86, "Lu": 0.0, "Gd": 0.0}, "threshold_shift_V": -0.382, "largest_force_left_eV_per_angstrom": 1.526, "dopants": {"Gd": {"effective_coordination_number": 4.9, "oxygen_bond_angstrom": 2.236, "share_of_its_oxygens_on_Si": 0.3, "share_of_its_oxygens_on_Hf": 0.6}, "Lu": {"effective_coordination_number": 5.34, "oxygen_bond_angstrom": 2.209, "share_of_its_oxygens_on_Si": 0.43, "share_of_its_oxygens_on_Hf": 0.48}}, "Si_O_Si_bridges": 43, "oxygens_on_one_Si": 10, "O_O_bonds": 0}, "structure_from_the_learned_potentials": {"cell_angstrom": [10.5, 10.5, 29.0], "elements": "O O O Si O Si O Si O O O Si Si O Si O Si O O Si O O O Si Si O O O Si Si O Si O Si O Si O Si O Si O O Si O Si O O O O Si O O O O O O O O O O Si O Si O Si O O O O O Si O Hf Hf O Hf O O O O O O Hf O Hf Hf O Hf O Hf O O O O O Hf Hf Hf O O Hf O Hf O O O O Hf Hf O O O Hf O O O Hf O O Hf O O O Hf O O O O O O Hf O Hf O O O Hf O O Hf O O Hf O Lu O O O O O O O Lu Gd Lu O Lu O O O Lu O Gd Lu", "tags": "11101001101000111110100100000011100101010110010010110101001111001000111022211212212212111122111211121212112121212212112221222121211121221212122111111111111111111111", "positions_angstrom": [[2.468, 6.039, 10.011], [4.466, 0.598, 9.831], [2.047, 10.236, 9.958], [3.048, 6.274, 8.461], [5.67, 5.876, 9.984], [3.704, 4.766, 5.996], [3.866, 1.414, 7.506], [3.627, 1.605, 13.395], [0.756, 7.566, 11.569], [5.513, 8.206, 5.381], [4.597, 5.638, 18.028], [8.765, 9.824, 6.314], [5.03, 0.634, 8.323], [2.208, 0.648, 5.557], [10.089, 0.181, 13.677], [0.138, 10.014, 12.251], [5.651, 7.259, 9.05], [6.305, 5.964, 12.566], [8.199, 1.797, 9.939], [8.962, 6.721, 6.505], [5.184, 1.934, 13.358], [8.94, 5.704, 7.785], [10.147, 10.12, 5.469], [2.206, 6.737, 11.486], [7.987, 1.631, 8.3], [7.657, 6.452, 5.534], [0.04, 3.918, 8.942], [5.44, 9.821, 7.431], [5.764, 9.775, 5.824], [8.961, 4.293, 8.581], [2.788, 3.026, 13.473], [5.651, 5.026, 11.371], [0.17, 1.314, 9.138], [3.611, 1.467, 5.906], [2.461, 5.691, 5.393], [3.248, 4.574, 13.184], [8.666, 0.412, 7.503], [9.933, 3.048, 12.749], [1.766, 6.825, 7.64], [0.697, 10.269, 9.068], [6.324, 6.992, 7.578], [8.295, 4.392, 10.043], [2.996, 0.967, 10.404], [6.371, 1.542, 8.373], [6.106, 6.777, 5.973], [10.394, 1.766, 13.651], [8.414, 3.063, 7.651], [5.112, 5.533, 5.57], [8.672, 8.316, 11.816], [1.471, 6.856, 6.031], [6.247, 8.408, 9.967], [10.17, 9.238, 9.771], [4.819, 0.511, 5.229], [6.243, 3.527, 11.111], [8.879, 8.308, 6.91], [9.948, 4.436, 13.539], [3.632, 4.993, 7.616], [3.628, 3.132, 5.583], [0.585, 4.464, 16.117], [0.26, 2.992, 11.357], [10.109, 8.707, 11.312], [4.181, 4.636, 11.877], [1.202, 9.896, 5.976], [1.726, 8.403, 5.496], [7.757, 3.071, 10.857], [1.096, 9.805, 7.58], [4.09, 7.516, 8.659], [7.354, 10.024, 5.497], [8.366, 2.75, 12.329], [2.326, 2.394, 9.928], [0.704, 2.708, 9.824], [10.402, 6.494, 5.763], [4.185, 9.343, 23.337], [9.442, 9.338, 23.349], [5.332, 0.59, 23.771], [3.166, 9.305, 19.572], [1.825, 4.087, 19.941], [0.406, 2.338, 21.952], [9.663, 9.527, 17.712], [5.658, 5.842, 21.952], [5.328, 4.092, 23.766], [1.846, 7.526, 20.086], [4.181, 5.839, 23.336], [8.188, 2.338, 21.766], [5.722, 0.618, 18.18], [1.523, 0.59, 22.234], [4.429, 4.071, 20.024], [9.387, 5.354, 15.203], [9.459, 7.691, 19.747], [8.312, 5.996, 19.692], [0.409, 9.339, 21.954], [8.183, 5.841, 21.765], [1.734, 9.459, 18.167], [4.432, 9.317, 17.847], [2.02, 5.855, 17.882], [1.518, 7.588, 22.23], [5.791, 4.061, 18.539], [3.199, 2.322, 19.594], [6.974, 7.625, 20.095], [2.892, 0.594, 23.71], [0.523, 0.598, 18.508], [0.085, 7.584, 23.764], [0.738, 3.996, 18.046], [5.328, 7.59, 23.767], [4.314, 7.571, 19.699], [4.579, 2.462, 18.06], [8.146, 0.59, 23.727], [5.736, 7.536, 18.213], [4.183, 2.339, 23.339], [1.757, 0.631, 20.124], [2.931, 5.836, 21.747], [1.845, 2.174, 18.04], [1.519, 4.088, 22.232], [2.937, 9.35, 21.749], [5.808, 9.358, 13.755], [5.663, 9.342, 21.957], [8.314, 2.176, 19.646], [3.259, 7.842, 12.002], [2.888, 4.091, 23.705], [9.44, 2.335, 23.349], [0.403, 5.837, 21.949], [9.862, 2.492, 18.386], [8.143, 7.59, 23.722], [6.773, 4.09, 22.248], [0.085, 4.086, 23.766], [8.229, 7.029, 14.776], [2.936, 2.337, 21.748], [7.001, 0.573, 20.037], [2.889, 7.592, 23.699], [7.299, 4.064, 20.076], [8.323, 9.34, 19.564], [7.042, 2.315, 18.134], [9.437, 5.836, 23.348], [7.661, 4.548, 15.565], [8.142, 4.089, 23.722], [8.192, 9.347, 21.766], [3.211, 5.814, 19.597], [0.089, 0.587, 23.769], [9.544, 0.483, 19.888], [6.778, 0.591, 22.251], [5.802, 0.47, 16.162], [5.662, 2.34, 21.958], [6.773, 7.591, 22.249], [3.874, 5.206, 14.555], [4.497, 9.237, 15.615], [5.587, 7.451, 16.176], [7.061, 5.861, 18.157], [2.782, 8.056, 15.004], [8.576, 10.398, 14.175], [3.052, 0.839, 12.02], [3.272, 0.362, 14.408], [0.083, 7.052, 16.051], [2.213, 6.144, 15.709], [0.519, 7.56, 18.287], [9.269, 8.726, 15.661], [4.28, 0.551, 19.715], [2.255, 9.253, 13.328], [2.016, 5.571, 12.689], [9.89, 5.321, 18.703], [6.971, 9.284, 18.088], [6.281, 5.946, 14.841], [0.447, 9.764, 14.706], [6.585, 8.154, 12.053], [6.578, 0.731, 14.278]]}, "structure_after_r2SCAN": {"cell_angstrom": [10.5, 10.5, 29.0], "elements": "O O O Si O Si O Si O O O Si Si O Si O Si O O Si O O O Si Si O O O Si Si O Si O Si O Si O Si O Si O O Si O Si O O O O Si O O O O O O O O O O Si O Si O Si O O O O O Si O Hf Hf O Hf O O O O O O Hf O Hf Hf O Hf O Hf O O O O O Hf Hf Hf O O Hf O Hf O O O O Hf Hf O O O Hf O O O Hf O O Hf O O O Hf O O O O O O Hf O Hf O O O Hf O O Hf O O Hf O Lu O O O O O O O Lu Gd Lu O Lu O O O Lu O Gd Lu", "tags": "11101001101000111110100100000011100101010110010010110101001111001000111022211212212212111122111211121212112121212212112221222121211121221212122111111111111111111111", "positions_angstrom": [[2.423, 6.016, 9.976], [4.469, 0.581, 9.826], [2.048, 10.225, 9.946], [3.048, 6.274, 8.461], [5.644, 5.772, 9.874], [3.704, 4.766, 5.996], [3.866, 1.414, 7.506], [3.625, 1.62, 13.355], [0.856, 7.666, 11.578], [5.513, 8.206, 5.381], [5.523, 5.692, 17.153], [8.765, 9.824, 6.314], [5.03, 0.634, 8.323], [2.208, 0.648, 5.557], [10.131, 0.13, 13.49], [0.085, 10.128, 11.986], [5.65, 7.213, 9.045], [6.22, 5.729, 12.491], [8.231, 1.729, 9.925], [8.962, 6.721, 6.505], [5.133, 2.106, 13.322], [8.94, 5.704, 7.785], [10.147, 10.12, 5.469], [2.247, 6.756, 11.418], [7.987, 1.631, 8.3], [7.657, 6.452, 5.534], [0.04, 3.918, 8.942], [5.44, 9.821, 7.431], [5.764, 9.775, 5.824], [8.961, 4.293, 8.581], [2.699, 2.985, 13.327], [5.583, 4.891, 11.229], [0.172, 1.306, 9.155], [3.611, 1.467, 5.906], [2.461, 5.691, 5.393], [3.265, 4.458, 12.979], [8.666, 0.412, 7.503], [9.848, 2.996, 12.774], [1.766, 6.825, 7.64], [0.695, 10.26, 9.058], [6.324, 6.992, 7.578], [8.294, 4.333, 10.059], [2.999, 0.951, 10.394], [6.371, 1.542, 8.373], [6.106, 6.777, 5.973], [10.386, 1.723, 13.635], [8.414, 3.063, 7.651], [5.112, 5.533, 5.57], [8.746, 8.22, 11.765], [1.471, 6.856, 6.031], [6.329, 8.302, 9.97], [10.179, 9.158, 9.659], [4.819, 0.511, 5.229], [6.209, 3.402, 11.002], [8.879, 8.308, 6.91], [9.664, 4.358, 13.576], [3.632, 4.993, 7.616], [3.628, 3.132, 5.583], [0.843, 4.524, 15.621], [0.155, 3.024, 11.36], [10.129, 8.711, 11.221], [4.066, 4.497, 11.595], [1.202, 9.896, 5.976], [1.726, 8.403, 5.496], [7.731, 2.992, 10.817], [1.096, 9.805, 7.58], [4.09, 7.516, 8.659], [7.354, 10.024, 5.497], [8.278, 2.573, 12.311], [2.302, 2.388, 9.992], [0.683, 2.708, 9.848], [10.402, 6.494, 5.763], [4.915, 9.376, 22.607], [10.172, 9.371, 22.619], [6.062, 0.623, 23.041], [3.921, 9.339, 18.925], [2.56, 4.119, 19.289], [1.136, 2.371, 21.223], [10.448, 9.607, 17.166], [6.387, 5.875, 21.222], [6.058, 4.126, 23.036], [2.598, 7.602, 19.377], [4.911, 5.872, 22.607], [8.918, 2.371, 21.036], [6.418, 0.712, 17.545], [2.253, 0.623, 21.505], [5.151, 4.162, 19.137], [9.306, 5.345, 15.298], [10.22, 7.736, 19.067], [9.096, 6.059, 19.017], [1.139, 9.373, 21.224], [8.913, 5.875, 21.036], [2.62, 9.58, 17.415], [5.328, 9.342, 17.378], [2.696, 5.82, 17.166], [2.248, 7.622, 21.501], [6.692, 4.026, 17.544], [3.978, 2.427, 18.888], [7.693, 7.692, 19.376], [3.622, 0.628, 22.98], [1.272, 0.658, 17.823], [0.815, 7.617, 23.034], [1.446, 4.006, 17.399], [6.058, 7.623, 23.038], [5.051, 7.515, 18.973], [5.399, 2.478, 17.357], [8.876, 0.623, 22.998], [6.476, 7.58, 17.505], [4.912, 2.372, 22.609], [2.493, 0.649, 19.432], [3.661, 5.869, 21.018], [2.625, 2.241, 17.359], [2.249, 4.121, 21.502], [3.667, 9.384, 21.02], [5.776, 9.603, 13.283], [6.393, 9.376, 21.228], [9.085, 2.181, 18.941], [3.362, 7.802, 11.867], [3.618, 4.124, 22.976], [10.17, 2.369, 22.619], [1.133, 5.87, 21.219], [10.627, 2.467, 17.708], [8.873, 7.624, 22.993], [7.503, 4.124, 21.518], [0.815, 4.12, 23.037], [8.238, 6.752, 14.498], [3.665, 2.371, 21.018], [7.744, 0.546, 19.309], [3.619, 7.625, 22.97], [8.004, 4.115, 19.243], [9.105, 9.375, 18.864], [7.884, 2.21, 17.383], [10.167, 5.869, 22.618], [7.509, 4.288, 15.672], [8.872, 4.122, 22.992], [8.922, 9.381, 21.037], [3.974, 5.793, 18.822], [0.819, 0.62, 23.04], [10.301, 0.53, 19.244], [7.507, 0.624, 21.522], [6.145, 0.521, 15.578], [6.392, 2.373, 21.229], [7.502, 7.624, 21.519], [4.019, 5.094, 14.276], [4.727, 9.361, 15.238], [5.975, 7.657, 15.513], [8.125, 6.165, 17.275], [2.955, 8.084, 14.744], [8.628, 10.284, 13.953], [3.097, 0.769, 12.002], [3.286, 0.394, 14.378], [0.153, 7.0, 15.688], [2.212, 6.129, 15.03], [1.277, 7.732, 17.567], [9.247, 8.627, 15.387], [5.001, 0.644, 19.058], [2.341, 9.293, 13.139], [2.055, 5.589, 12.656], [10.631, 5.229, 18.208], [7.907, 9.169, 17.161], [6.086, 5.63, 14.765], [0.549, 9.659, 14.389], [6.632, 7.986, 12.07], [6.754, 0.88, 13.698]]}, "run_times": ["melt and quench of 2 cells with the learned potential PET-MAD, 64 runs (164 atoms): 4,223 to 5,994 s each on 4 vCPUs (AMD EPYC).", "r²SCAN relaxation in VASP, 128 runs (164 atoms): 2,207 to 19,687 s each on 16 vCPUs (AMD EPYC, Intel Xeon).", "HSE06 single point in VASP, 4 runs (164 atoms): 1,446 to 2,193 s each on 16 vCPUs (AMD EPYC)."]}